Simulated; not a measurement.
{"formula": "K3Tl3PtO8", "space_group": "R-3m", "property": "relaxed structure and formation energy", "method": {"name": "r²SCAN", "program": "our DFT code", "known_error": "On oxides and halides in our tests, it missed measured formation enthalpies by 0.07 eV per atom and volumes by 1% on average. Its competing phases and elements may have used any of our builds. Put on one zero, their energies agreed within 0.13 meV per atom in nine of ten, but about one magnetic run in fifty ended in another state."}, "notes": ["A learned potential took the relaxation's first steps, and DFT finished it. No distortion of lower symmetry was looked for, except any that an order of spins or orbitals brings, so the crystal may be unstable against one.", "The values with spin–orbit coupling rest on a further run, with no atom moved. All the others leave it out. In our tests on six compounds, our DFT code and VASP differed by 0.01 eV per atom on average in the coupling's effect on the formation energy.", "The hull is built from a list of measured and predicted phases of these elements, in the same method. Most of those were relaxed by a learned potential and then loosely by DFT, which in a few left the potential's cell as it was.", "In our tests the cohesive energies of 22 transition metals missed by 0.4 eV per atom on average, and a compound carries its elements' errors in proportion.", "Without spin–orbit coupling, which lowers free atoms of Tl, Pb, Bi and Po, the cohesive energy is too high.", "A label such as O1 counts that element's sites, in the structure's order.", "The formation energy is relative to bcc K, hcp Tl, fcc Pt and O₂ molecules.", "Our list of phases has no other structure of this formula, so none was compared.", "In our tests on compounds of Rh, Ir, Pd, Pt or Au with oxygen or a halogen, the gap in r²SCAN was typically 30 to 50% narrower than HSE06's, which may itself be too wide.", "With spin–orbit coupling a gap in r²SCAN is usually too narrow, so it needn't be nearer the real one than the gap without."], "structure": {"cell": {"a": 6.751, "c": 18.43}, "sites": [["K", "9d", 0.5, 0, 0.5], ["Tl", "9e", 0.5, 0, 0], ["Pt", "3a", 0, 0, 0], ["O", "6c", 0, 0, 0.2681], ["O", "18h", 0.1473, 0.8527, 0.0582]], "relaxed_in": "r²SCAN", "before_relaxation": {"source": "a guess, made by putting other elements into another crystal's structure, and relaxing or resizing it with learned potentials", "space_group": "R-3m", "cell": {"a": 6.741, "c": 18.483}, "sites": [["K", "9d", 0.5, 0, 0.5], ["Tl", "9e", 0.5, 0, 0], ["Pt", "3a", 0, 0, 0], ["O", "6c", 0, 0, 0.2684], ["O", "18h", 0.1488, 0.8512, 0.0587]]}}, "values": {"formation_energy_eV_per_atom": -1.131, "energy_above_hull_meV_per_atom": 0, "cohesive_energy_eV_per_atom": 3.61, "band_gap_eV": 1.36, "gap_is_direct": false, "least_direct_gap_eV": 1.46, "density_g_per_cm3": 7.21, "volume_Å3_per_atom": 16.16, "magnetic_order": "none", "formation_energy_with_spin_orbit_eV_per_atom": -1.118, "band_gap_with_spin_orbit_eV": 1.24, "least_direct_gap_with_spin_orbit_eV": 1.35, "dimensions_of_bonding": 3, "is_polar": false, "nearest_neighbours_Å": {"Pt–O": 2.03, "Tl–O": 2.29, "K–O": 2.7}, "neighbours": {"K": "6 O (2 at 2.70 and 4 at 2.72 Å)", "Tl": "6 O (2 at 2.29 and 4 at 2.33 Å) [TlO₆ octahedron, angles 72 to 108°]", "Pt": "6 O at 2.03 Å [PtO₆ octahedron, angles 85 to 95°]", "O1": "3 Tl at 2.29 Å and 3 K at 2.70 Å", "O2": "1 Pt at 2.03 Å, 2 Tl at 2.33 Å and 2 K at 2.72 Å"}, "shortest_distances_of_other_pairs_Å": {"K–K": 3.38, "Tl–Tl": 3.38, "Tl–Pt": 3.38, "K–Tl": 3.64, "K–Pt": 3.64}, "lowest_mixture_of_other_formulas": [{"formula": "K2Tl2PtO6", "space_group": "C2/m", "share_of_atoms": 0.733, "formation_energy_eV_per_atom": -1.103, "structure_is_from": "Alexandria"}, {"formula": "KTlO2", "space_group": "R-3m", "share_of_atoms": 0.267, "formation_energy_eV_per_atom": -1.182, "structure_is_from": "the Materials Project"}], "energy_above_that_mixture_meV_per_atom": -7}, "notes_on_the_results": {"notes": ["Through its 6 O, Tl shares edges with 4 Tl and 2 Pt. Through its 6 O, Pt shares edges with 6 Tl. That count leaves out K.", "The relaxed crystal is itself among the listed phases, one built by analogy with a form of Na₃Tl₃PtO₈.", "No moments survive from a start with parallel spins.", "The band gap is indirect, from the zone-boundary point k = (0, 0, 1.5) to Γ. The least direct gap lies at Γ. Here k is in the reciprocal axes of the conventional cell."]}, "run_times": {"relaxation_and_ground_state": ["The learned potential PET-MAD, first guess at the structure, which DFT may not use (15 atoms): 12 s on 4 vCPUs (Intel Xeon).", "Our DFT code, r²SCAN single point, 3 runs (15 atoms): from 14 s (50 k-points, spin-polarised) to 18 s (196 k-points) on 4 vCPUs (Intel Xeon), summing to 47 s.", "Our DFT code, r²SCAN relaxation (15 atoms, 50 k-points, 4 steps): 12 s on 4 vCPUs (Intel Xeon).", "Our DFT code, r²SCAN single point with band energies, 2 runs (15 atoms, 50 k-points): 7 s (bands at 6 k-points) and 10 s (bands at 32 k-points) on 4 vCPUs (AMD EPYC).", "Our DFT code, r²SCAN+SOC single point with band energies, 2 runs (15 atoms, 3×3×3 k-mesh): 6 s (bands at 10 k-points) and 8 s (with a search for the band edges over many further k-points) on 16 vCPUs (AMD EPYC).", "Together these used 9.6 vCPU-minutes."]}}